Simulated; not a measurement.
{"formula": "BaCu3Pd4O12", "space_group": "Im-3", "property": "magnetic ground state among collinear orders", "method": {"name": "r²SCAN+U (U = 3 eV on Cu)", "program": "dft", "known_error": "It can choose the wrong order, or give one to a crystal that really has none, and on three antiferromagnets of divalent Cu in our tests, r²SCAN with a U made the strongest coupling 1.3 to 1.9 times the measured one. Its competing phases and elements may have used any of our builds. Put on one zero, their energies agreed within 0.13 meV per atom in nine of ten, but about one magnetic run in fifty ended in another state."}, "notes": ["The moments are spins alone, and a site's is that within a sphere whose radius is about 0.4 of its atom's shortest bond.", "The polarisation is averaged over about 0.1 eV."], "caution": "Some of these results are doubtful; see the notes after them.", "values": {"magnetic_order": "ferromagnetic", "kind_of_order_is_decided_in_this_method": false, "net_moment_μB_per_formula_unit": 2.98, "magnetisation_T": 0.16, "site_moments_μB": {"Cu": 0.63, "Pd": 0.07, "O": 0.06}, "spin_polarisation_at_fermi_level_percent": 72, "list_of_orders": [{"order": "spins opposed in 1/3 of the Cu–Cu pairs at 3.77 Å", "energy_meV_per_magnetic_atom": 0.0}, {"order": "parallel spins", "energy_meV_per_magnetic_atom": 0}, {"order": "spins opposed in all of the Cu–Cu pairs at 3.77 Å", "energy_meV_per_magnetic_atom": 1.0}, {"order": "spins opposed in 2/3 of the Cu–Cu pairs at 3.77 Å", "energy_meV_per_magnetic_atom": 6.5}]}, "structure": {"cell": {"a": 7.545}, "sites": [["Ba", "2a", 0, 0, 0], ["Cu", "6b", 0, 0.5, 0.5], ["Pd", "8c", 0.25, 0.25, 0.25], ["O", "24g", 0, 0.1796, 0.3176]], "relaxed_in": "r²SCAN+U (U = 3 eV on Cu)", "starting_structure": "a calculated one from the Alexandria database"}, "ground_state": {"method": "r²SCAN+U", "program": "dft", "energy_above_hull_meV_per_atom": 52}, "notes_on_the_results": {"notes": ["By their coarse meshes of k-points, the list's energies can be several meV off.", "The magnetic order is undecided, since the lowest states are too close to rank with confidence. One of them has opposed spins and no net moment, and the values are for another.", "This is the lowest state found from eight collinear starts. The list's distances and energies, per Cu, are from rougher runs with fewer k-points, on the structure relaxed from parallel spins. With the full k-points, and relaxed only where that promised a gain, the best other state lies 0.1 meV per Cu higher. The list leaves out the state without moments, which lies at +167.", "The electrons with a U may settle in several states, and this is the lowest that a search found in this cell.", "The crystal comes out as a metal with its U, which suits insulators: a U favours moments, and an order of charges or orbitals that would open a gap can be missed."]}}